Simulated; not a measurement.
{"conductor": "NiAl (CsCl type)", "boundary": "Σ7 (321)[-111] symmetric tilt boundary", "disorientation_deg": 38.2, "guest": "W in place of Al", "series": ["The resistance that guests add to the Σ7 (321)[-111] symmetric tilt boundary of NiAl (CsCl type)", "The resistance that W adds to conductors' grain boundaries"], "method": "Landauer transmission at zero bias between two semi-infinite perfect crystals, from plane-wave PAW DFT in our DFT code, in r²SCAN, PBEsol and LAK (the meta-GGA of Lebeda, Aschebrock and Kümmel), all on one structure. The junction's potential comes from a slab of 132 atoms, with about 15 Å or more of each crystal, k-points that span 38 Å or more, a Gaussian smearing of 0.1 eV and no search for lower electronic states. Each crystal's potential comes from a bulk run of its own. The plane waves fade out smoothly around 480 eV in r²SCAN, 360 eV in PBEsol and 570 eV in LAK. The conductance per area, G, is averaged over the electrons' energies at 300 K, with the atoms at rest, and is summed over 463 inequivalent k-points in r²SCAN, which the program refined. With G₁ and G₂ the perfect crystals' ballistic conductances, the specific resistance is 1/G − (1/G₁ + 1/G₂)/2, a formula that takes the arriving electrons' directions to be randomised. 1 fΩ m² is 10⁻¹⁵ Ω m². Those sizes and methods are of the cell with 3.26 guests per nm². The clean boundary has the same cutoffs, in its own repeat.", "structure_found_by": "The clean boundary is flat, ordered and at 0 K. 787 trials on interatomic potentials, ranked by the learned potential PET-MAD, proposed its forms, at the crystal's own composition. r²SCAN relaxed the best in a periodic bicrystal, whose boundaries are about 13 Å apart, and this is the lowest that ended soundly, or the simplest that ties with it. It was then set between two perfect crystals at r²SCAN's lattice, which were held at the offset of that bicrystal's grains, and r²SCAN relaxed the 20 Å between them again, in a slab with about 7 Å or more of each. At 1.09 guests per nm², a learned potential proposed the guest's sites, r²SCAN relaxed 7 of them, and the lowest sound one was taken. Each denser cell starts from that site in a smaller repeat, with no new search, so it needn't be the lowest form at its coverage, and whether it would form wasn't calculated. Every cell was relaxed as a bicrystal with guests at one of its two boundaries, whose grains could part and slide, and then between perfect crystals as the clean one was. The guests are an ordered array, and not a random one. The dilute guest had no moment over 0.1 μB, so no cell has spin.", "tests": "On 15 ordered grain boundaries in 11 conductors, 25 Å of each crystal in the slab changed the resistance by at most 0.5%. Relaxing a region about 10 Å thicker around each of those boundaries changed its resistance by at most 2%. As a second code, SIESTA with TBtrans repeated 200 of our smaller ordered boundaries in PBEsol, on the same structures and by the same formula. Of those, 95 had a guest, and 183 were drawn at random. It gave no result on 2 more. Our DFT code's whole resistance differed from SIESTA's by a median 1.3%, and by at most 20%. In seven null tests, in which the guest was the host's own atom in a shaken supercell, the resistance came within 1.5% of the clean boundary's, and our margin for a real change is twice that. Without the refined run, what the guests add in the main method moved by a median 0.2% of the clean boundary's resistance, and by at most 3%, in 51 cells of 19 cases. A null test at copper's coherent twin was then 3.6% off, so without that run the margin is 7% at a boundary that reflects under a tenth.", "lab_check": "We found no usable measurement of what a known amount of an impurity adds to a boundary's resistance. On elemental metals' clean boundaries this method missed its lab check, as in earlier studies, since real polycrystals resisted up to several times as much.", "the_dilute_site": {"about": "In r²SCAN, PBEsol and RPBE, on r²SCAN's structures, scaled to each method's lattice, at a fixed length and at 0 K. A negative energy favours the boundary over the guest's lowest such site in the bulk. In 20 tests, twice the area moved such an energy by about 0.04 eV on average (3 to 6% of the mean size), and by 0.2 eV at most. The lab check above isn't of these energies.", "sort": "in place of Al", "distance_from_the_boundary's_plane_A": 1.67, "segregation_energy_eV": {"r²SCAN": -0.44, "PBEsol": -0.39, "RPBE": -0.31}}, "by_coverage": [{"guests_per_nm2": 1.09, "guests'_spacing_along_their_rows_and_between_those_A": [9.1, 10.1], "doubts": ["Some of these results are doubtful; see the notes after them."], "results": {"r²SCAN": {"specific_resistance_fOhm_m2": 1.03, "conductance_per_fOhm_m2": 0.5039, "perfect_crystal's_ballistic_conductance_per_fOhm_m2": 1.04, "percent_of_channels_reflected": 51.7, "program's_estimate_of_the_k_sum's_error_in_the_conductance_percent": 0.7}, "PBEsol": {"specific_resistance_fOhm_m2": 0.994, "conductance_per_fOhm_m2": 0.5134, "perfect_crystal's_ballistic_conductance_per_fOhm_m2": 1.05, "percent_of_channels_reflected": 51.0, "program's_estimate_of_the_k_sum's_error_in_the_conductance_percent": 0.7}, "LAK": {"specific_resistance_fOhm_m2": 1.08, "conductance_per_fOhm_m2": 0.4912, "perfect_crystal's_ballistic_conductance_per_fOhm_m2": 1.04, "percent_of_channels_reflected": 52.9, "program's_estimate_of_the_k_sum's_error_in_the_conductance_percent": 0.7}}, "clean_boundary's_specific_resistance_fOhm_m2": {"r²SCAN": 0.739, "PBEsol": 0.709, "LAK": 0.79}, "added_resistance_fOhm_m2": {"r²SCAN": 0.287, "PBEsol": 0.284, "LAK": 0.287}, "added_as_percent_of_the_clean": {"r²SCAN": 39, "PBEsol": 40, "LAK": 36}, "agreement": "All 3 methods with a value have it raise the resistance, by 36% to 40%.", "in_r²SCAN": {"guest's_neighbours_within_1.25_times_its_shortest_bonds_A": {"Ni": [2.46, 2.47, 2.53, 2.53, 2.58, 2.71, 2.79, 2.9], "Al": [2.7, 2.79, 2.94, 2.99, 3.01]}, "widening_over_the_clean_boundary_A": 0.01, "grains'_slide_from_the_start_A": 0.02, "largest_change_in_a_distance_under_3.5_A_from_the_start_A": 0.03, "guest's_Bader_charge_e": 0.36}, "notes_on_the_results": {"doubts": ["In r²SCAN and PBEsol and LAK this cell or the clean one lacks the second, refined self-consistent run, so their difference is less sure."]}}, {"guests_per_nm2": 3.26, "guests'_spacing_along_their_rows_and_between_those_A": [5.0, 6.2], "doubts": ["Some of these results are doubtful; see the notes after them."], "results": {"r²SCAN": {"specific_resistance_fOhm_m2": 1.29, "conductance_per_fOhm_m2": 0.4463, "perfect_crystal's_ballistic_conductance_per_fOhm_m2": 1.05, "percent_of_channels_reflected": 57.4, "program's_estimate_of_the_k_sum's_error_in_the_conductance_percent": 0.7}, "PBEsol": {"specific_resistance_fOhm_m2": 1.22, "conductance_per_fOhm_m2": 0.4604, "perfect_crystal's_ballistic_conductance_per_fOhm_m2": 1.05, "percent_of_channels_reflected": 56.2, "program's_estimate_of_the_k_sum's_error_in_the_conductance_percent": 0.7}, "LAK": {"specific_resistance_fOhm_m2": 1.37, "conductance_per_fOhm_m2": 0.4287, "perfect_crystal's_ballistic_conductance_per_fOhm_m2": 1.04, "percent_of_channels_reflected": 58.9, "program's_estimate_of_the_k_sum's_error_in_the_conductance_percent": 0.8}}, "clean_boundary's_specific_resistance_fOhm_m2": {"r²SCAN": 0.739, "PBEsol": 0.709, "LAK": 0.79}, "added_resistance_fOhm_m2": {"r²SCAN": 0.546, "PBEsol": 0.51, "LAK": 0.584}, "added_as_percent_of_the_clean": {"r²SCAN": 74, "PBEsol": 72, "LAK": 74}, "agreement": "All 3 methods with a value have it raise the resistance, by 72% to 74%.", "in_r²SCAN": {"guest's_neighbours_within_1.25_times_its_shortest_bonds_A": {"Ni": [2.46, 2.49, 2.53, 2.54, 2.65, 2.67, 2.73, 3.08], "Al": [2.71, 2.78, 2.89, 2.98, 3.07]}, "widening_over_the_clean_boundary_A": 0.03, "grains'_slide_from_the_start_A": 0.09, "largest_change_in_a_distance_under_3.5_A_from_the_start_A": 0.21, "guest's_Bader_charge_e": 0.32}, "notes_on_the_results": {"doubts": ["In r²SCAN and PBEsol and LAK this cell or the clean one lacks the second, refined self-consistent run, so their difference is less sure."]}}], "the_boundary": {"about": "In r²SCAN, for the clean boundary in the periodic bicrystal. A bond joins unlike atoms within 3.1 Å. An atom is disturbed if its neighbours lie, as a root mean square, over a tenth of the shortest bond from their places in either grain.", "lattice_constants_A": [2.864, 2.864, 2.864], "energy_J_m2": 1.101, "excess_volume_A3_per_A2": 0.23, "repeat's_area_A2": 30.7, "the_boundary's_plane_is": "no mirror or glide plane", "disturbed_atoms_per_nm2": 52.1, "net_bonds_missing_per_nm2": 16.3, "shortest_distances_A": {"bicrystal": {"Al–Al": 2.64, "Al–Ni": 2.34, "Ni–Ni": 2.56}, "bulk": {"Al–Al": 2.86, "Al–Ni": 2.48, "Ni–Ni": 2.86}}}, "structure_at_3.26_guests_per_nm2": {"guest's_place_among_the_atoms_between_counted_from_0": 20, "repeat_in_the_plane_A": [[4.9602, 0.0, 0.0], [1.6534, 6.1864, 0.0]], "lower_crystal": {"fills_the_heights_below_A": 3.184, "vectors_A": [[-4.9602, 0.0, 0.0], [-1.6534, -6.1864, 0.0], [1.6534, 2.2094, 0.7654]], "atoms_A": [["Ni", 4.878, 4.33, 6.628], ["Al", 5.704, 4.772, 8.924]]}, "atoms_between_A": [["Al", 2.386, 1.682, 3.563], ["Ni", 4.867, 1.684, 3.564], ["Al", 4.048, 3.895, 4.338], ["Ni", 1.565, 3.896, 4.358], ["Al", 5.692, 6.1, 5.097], ["Ni", 3.203, 6.101, 5.087], ["Al", 0.731, 2.121, 5.871], ["Ni", 3.209, 2.127, 5.837], ["Ni", 4.893, 4.326, 6.656], ["Al", 2.408, 4.334, 6.653], ["Al", 2.365, 0.36, 7.354], ["Ni", 4.837, 0.34, 7.395], ["Al", 4.032, 2.557, 8.134], ["Ni", 1.559, 2.585, 8.194], ["Ni", 3.34, 4.773, 8.96], ["Al", 5.739, 4.804, 8.989], ["Ni", 3.108, 0.811, 9.616], ["Al", 0.696, 0.711, 9.652], ["Ni", 4.855, 3.004, 10.394], ["Al", 2.382, 3.188, 10.51], ["W", 4.204, 5.196, 11.511], ["Ni", 1.598, 1.266, 11.745], ["Al", 4.086, 1.226, 11.745], ["Ni", 1.807, 5.308, 12.174], ["Al", 5.717, 3.241, 12.79], ["Ni", 3.276, 3.234, 12.809], ["Al", 2.587, 0.972, 13.873], ["Ni", 5.081, 1.06, 13.907], ["Ni", 5.096, 4.912, 14.444], ["Al", 2.631, 4.937, 14.443], ["Ni", 3.568, 2.743, 15.327], ["Al", 1.054, 2.727, 15.404], ["Ni", 1.787, 0.47, 16.072], ["Al", 4.274, 0.492, 16.09], ["Ni", 1.855, 4.5, 16.793], ["Al", 4.328, 4.494, 16.826], ["Al", 2.669, 2.279, 17.602], ["Ni", 5.134, 2.28, 17.626], ["Ni", 3.471, 0.063, 18.373], ["Al", 0.998, 0.065, 18.378], ["Al", 5.974, 4.052, 19.125], ["Ni", 3.494, 4.048, 19.141], ["Ni", 1.828, 1.847, 19.897], ["Al", 4.309, 1.833, 19.907], ["Al", 4.316, 5.814, 20.668], ["Ni", 1.838, 5.805, 20.676], ["Al", 2.668, 3.6, 21.431], ["Ni", 5.151, 3.599, 21.437], ["Al", 1.014, 1.391, 22.197], ["Ni", 3.496, 1.391, 22.202], ["Al", 5.97, 5.37, 22.966], ["Ni", 3.489, 5.368, 22.957]], "upper_crystal": {"fills_the_heights_above_A": 23.346, "vectors_A": [[4.9602, 0.0, 0.0], [1.6534, 6.1864, 0.0], [-1.6534, -2.2094, 0.7654]], "atoms_A": [["Ni", 1.836, 1.835, 19.902], ["Al", 1.009, 1.394, 22.198]]}}, "run_times": ["r²SCAN relaxation between two leads, in our DFT code (88 atoms): 15 s on one H200.", "r²SCAN relaxation of a bicrystal and its third vector, in our DFT code (204 atoms): 19 s on one H100.", "r²SCAN relaxation of a bicrystal and its third vector, in our DFT code (204 atoms): 167 s on 32 vCPUs (AMD EPYC 9755).", "r²SCAN relaxation between two leads, in our DFT code, 2 runs (88 to 264 atoms): 141 to 465 s each on 32 vCPUs (Intel Xeon).", "r²SCAN transmission in our DFT code, 2 runs (132 to 396 atoms): 89 to 300 s each on one H100.", "PBEsol transmission in our DFT code, 2 runs (132 to 396 atoms): 58 to 196 s each on one H100.", "LAK transmission in our DFT code, 2 runs (132 to 396 atoms): 85 to 607 s each on one H100.", "r²SCAN transmission in our DFT code (132 atoms): 1,611 s on 32 vCPUs (AMD EPYC 9755).", "PBEsol transmission in our DFT code (132 atoms): 556 s on 32 vCPUs (AMD EPYC).", "LAK transmission in our DFT code (132 atoms): 3,815 s on 32 vCPUs (AMD EPYC 9755).", "r²SCAN relaxation of a bicrystal and its third vector, in our DFT code, 2 runs (68 atoms): 110 to 216 s each on 16 vCPUs (AMD EPYC 9755, Intel Xeon)."]}